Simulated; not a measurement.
{"formula": "Pt2Si", "space_group": "I4/mmm", "property": "relaxed structure and ground state", "method": {"name": "vdW-DF2", "program": "VASP 6.6.1", "in_general": "The crystal is relaxed with density functional theory in VASP, a plane-wave PAW code, using vdW-DF2, a nonlocal van der Waals functional, with spin. DFT starts from a learned potential's guess (PET-MAD or PET-OMat) where that lies near the starting structure, and from the starting structure too where the guess goes far. A few collinear magnetic orders are tried wherever a moment survives, and the relaxation keeps the starting symmetry unless such an order lowers it. All this is at 0 K, for perfectly ordered crystals, without zero-point energy, spin–orbit coupling or a Hubbard U. VASP gives the energies, forces and stresses, and our own optimiser moves the atoms and the cell, with the stress corrected for the finite cutoff."}, "structure": {"cell": {"a": 4.063, "c": 6.259}, "sites": [["Pt", "4d", 0, 0.5, 0.25], ["Si", "2a", 0, 0, 0]], "relaxed_in": "vdW-DF2", "starting_structure": "a measured one from the Crystallography Open Database", "before_relaxation": {"space_group": "I4/mmm", "cell": {"a": 3.948, "c": 5.963}, "sites": [["Pt", "4d", 0, 0.5, 0.25], ["Si", "2a", 0, 0, 0]]}}, "values": {"volume_Å3_per_atom": 17.22, "density_g_per_cm3": 13.44, "formation_energy_eV_per_atom": -0.523, "band_gap_eV": 0.0, "magnetic_order": "none"}, "measured": ["Measured at an unlisted temperature: a = 3.948 Å and c = 5.963 Å (Zeitschrift für Metallkunde 69, 524, 1978; COD 1539010). The relaxed volume is 11.2% larger."], "notes_on_the_results": {"notes": ["Relaxed Pt₂Si: space group I4/mmm, 3 atoms in the primitive cell, 17.22 Å³ per atom, 13.44 g/cm³", "Neighbours: Pt has 4 Si at 2.56 Å and 6 Pt (4 at 2.87 and 2 at 3.13 Å). Si has 8 Pt at 2.56 Å [cube].", "Formation energy: −0.523 eV per atom, from fcc Pt (space group Fm-3m) and Si (space group Fd-3m).", "Magnetism: no moments. No lower state came from starting with parallel spins.", "Band gap (vdW-DF2): none, so it is a metal. The density of states at the Fermi level, averaged over about 0.1 eV, is 0.27 per eV per atom."]}, "run_times": {"this_calculation": ["VASP, vdW-DF2 single point, 3 runs (3 atoms, light settings): from 19 s (5×5×5 k-mesh, spin-polarised) to 28 s (432 k-points, spin-polarised) on 16 vCPUs (AMD EPYC), summing to 66 s.", "The learned potential PET-OMat, finite-difference Hessian to precondition DFT's relaxation, 2 runs (3 atoms): 7 to 9 s each on 4 vCPUs (Intel Xeon).", "VASP, vdW-DF2 relaxation, 2 runs (3 atoms): 77 s (400 k-points, 5 steps) and 2.4 min (13×13×13 k-mesh, 4 steps) on 16 vCPUs.", "VASP, vdW-DF2 single point with band energies (3 atoms, 800 k-points, bands at 194 k-points): 45 s on 16 vCPUs (AMD EPYC).", "Together these used 89 vCPU-minutes."]}}